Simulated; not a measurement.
{"formula": "HfCoSb", "space_group": "F-43m", "property": "point defect", "of": {"defect": "Se on Sb's site"}, "method": {"name": "r²SCAN supercell at one k-point, searched from several starting structures in PBEsol, corrected for its size, and set against HSE06's band edges", "program": "VASP 6.6.1, with our DFT code for the band edges and the permittivity, and pydefect 0.10.1 for the correction"}, "notes": ["Charges from +1 to −1 were calculated, in a supercell of 48 atoms whose images lie 10.4 Å apart. There, at one mean-value k-point, away from Γ, VASP relaxed ten defect structures with PBEsol, and then, with r²SCAN, the best at each charge that the defect held. A relaxation stops, often at its first step in the second functional, once it is predicted to gain under 4 meV more in the first or 8 meV in the second, and that gain is counted. One that runs out of steps may have up to 50 meV left. The size correction (after Kumagai and Oba) uses a static permittivity of 24.", "Only the nearest neighbours are listed, so longer bonds may be left out. HSE06 may make the gap of a non-magnetic compound of Co far too wide, as it does pyrite's by over 1 eV, so levels may lie nearer one edge or both than is given. The edges' error also passes into the formation energies of charged states, and of those with a shallow or localised carrier.", "The remaining notes are on the crystal's structure and ground state.", "The gap in r²SCAN is typically 20 to 30% too narrow, by our tests."], "caution": "Some of these results are doubtful; see the notes after them.", "values": {"host_band_gap_eV": 1.48, "stable_charges": [1, 0], "further_charges_may_be_stable": true, "transition_levels": [{"charges": "+1/0", "above_valence_band_eV": 1.44, "below_conduction_band_eV": 0.03, "kind": "shallow donor"}], "formation_energy_with_fermi_level_at_valence_band_top_eV": {"+1": 0.35, "0": 1.79}, "formation_energy_with_fermi_level_in_mid_gap_eV": 1.09, "growth_for_these_energies": {"favours_the_defect": "most", "chemical_potentials_from_elements_at_0_K_eV": {"Se": -1.95, "Sb": -1.25}, "in_equilibrium_with": ["solid Hf₆Co₂₃ from the Materials Project", "solid HfCo from the Materials Project", "solid HfSe₂ from the Materials Project"]}}, "structure": {"cell": {"a": 6.028}, "sites": [["Hf", "4a", 0, 0, 0], ["Co", "4c", 0.25, 0.25, 0.25], ["Sb", "4b", 0.5, 0.5, 0.5]], "relaxed_in": "r²SCAN", "starting_structure": "a calculated one from the Open Quantum Materials Database"}, "ground_state": {"method": "r²SCAN", "program": "our DFT code", "energy_above_hull_meV_per_atom": 0, "magnetic_order": "none"}, "notes_on_the_results": {"notes": ["Aligned by the mean electrostatic potential, HSE06's valence-band top lies 0.15 eV below r²SCAN's, and its conduction-band bottom 0.03 eV above r²SCAN's, whose gap is 1.30 eV with the supercell's settings. These values leave out spin–orbit coupling, which narrows the ground state's gap by 0.03 eV. Unless it is said below, a deep level stays put while those edges move, so its depth changes by that edge's shift.", "The level (+1/0) is shallow: no deeper state of its electron was found by a search that began in PBEsol, and a hydrogen-like model with a calculated band mass of 1.5 free-electron masses binds it by roughly 0.034 eV.", "At a charge of +1, it has 4 Co at 2.55 Å and 6 Hf at 3.00 Å, where Sb had 4 Co at 2.61 Å and 6 Hf at 3.01 Å.", "This method can miss carriers that trap themselves on low-spin Co in its oxides, so it may miss one on Co here, and a shallow level may in truth be deep. At a charge of −1 the extra electrons spread widely from each of the search's usual starting structures that settled in PBEsol, whose conduction band lies too low. So four distorted starting structures were relaxed again at a k-point where that band lies 0.32 eV higher. None gave a settled structure with those electrons localised in the gap. A DX centre isn't ruled out."], "on_the_method": {"known_error": "Twenty donors' levels were 0.15 eV from measured ones on average, but the seven deeper than 0.1 eV were 0.4 off and the worst 1.4; formation energies were 0.5 eV off for Schottky and Frenkel pairs, nearly all in halides, and a like calculation of neutral oxygen vacancies was 0.8 eV off."}}, "run_times": {"this_property": ["Our DFT code, r²SCAN single point (3 atoms, 6×6×6 k-mesh): 4 s on 4 vCPUs (Intel Xeon).", "Our DFT code, HSE06 single point with band energies (3 atoms, 7×7×7 k-mesh, bands at 4 k-points): 31 s on 16 vCPUs (Intel Xeon).", "Our DFT code, r²SCAN single point with band energies (3 atoms, 7×7×7 k-mesh, bands at 4 k-points): 3 s on 4 vCPUs (Intel Xeon).", "Our DFT code, r²SCAN DFPT Γ-point phonons, permittivity and Born charges with their ground state (3 atoms, 7×7×7 k-mesh, further k-points of its own for the field's response): 13 s on 4 vCPUs (AMD EPYC).", "pydefect, finite-size charge corrections, 9 runs: 1 to 3 s each on 4 vCPUs, summing to 20 s.", "Its runs, timed or not, include those on the perfect crystal, and any on an element, but not those behind its hull of competing phases."]}}